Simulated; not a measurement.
{"formula": "CaYMg2", "space_group": "P4/mmm", "property": "electric field gradients and quadrupole couplings", "method": {"name": "r²SCAN", "program": "dft", "known_error": "In our tests on 74 crystals, 83 quadrupole couplings of various elements lay typically 10% from the measured ones, and within 25% four times in five, though small ones can be far off."}, "notes": ["The gradients are for atoms at rest. Vzz is the tensor's principal value of largest size. A coupling is the size of eQVzz/h, for the isotope's tabulated quadrupole moment Q (Stone, IAEA, INDC(NDS)-0833, 2021)."], "caution": "Some of these results are doubtful; see the notes after them.", "structure": {"cell": {"a": 5.523, "c": 3.837}, "sites": [["Ca", "1a", 0, 0, 0], ["Y", "1c", 0.5, 0.5, 0], ["Mg", "2e", 0, 0.5, 0.5]], "relaxed_in": "r²SCAN", "starting_structure": "a calculated one from the Alexandria database"}, "values": {"sites": {"Ca": {"Vzz_1e21_V_per_m2": 1.52, "asymmetry": 0.0, "isotope": "43Ca", "quadrupole_coupling_size_MHz": 1.5, "highest_NQR_line_MHz": 0.322}, "Y": {"Vzz_1e21_V_per_m2": -3.7, "asymmetry": 0.0}, "Mg": {"Vzz_1e21_V_per_m2": 0.6, "asymmetry": 0.95, "Vzz_axis": "at right angles to c", "isotope": "25Mg", "quadrupole_coupling_size_MHz": 2.87, "highest_NQR_line_MHz": 0.764}}}, "ground_state": {"method": "r²SCAN", "program": "dft", "energy_above_hull_meV_per_atom": 12, "magnetic_order": "none"}, "notes_on_the_results": {"notes": ["At Ca and Y, a coarser mesh of k-points may change the gradient by up to a quarter, or by 0.04 × 10²¹ V/m² where it is small.", "Where the asymmetry is near 1, Vzz's sign and axis say little.", "The remaining notes are on the crystal's structure and ground state.", "Learned potentials relaxed some other structures of this formula and put them higher, and DFT didn't calculate them, so one may still be lower."]}, "run_times": {"this_property": ["r²SCAN single point with electric field gradients (4 atoms, 8,550 k-points): 15 s on 16 vCPUs (AMD EPYC).", "r²SCAN single point with electric field gradients (4 atoms, 3,388 k-points): 12 s on 4 vCPUs (AMD EPYC).", "Together these used 4.8 vCPU-minutes."]}}